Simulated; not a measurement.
{"formula": "FeF2", "space_group": "P4_2/mnm", "property": "the elastic constants, and the bulk, shear and Young's moduli", "method": {"name": "small strains, starting from the crystal as relaxed in PBE+D3", "program": "our DFT code", "run_in": "PBE+D3", "as_run": ["Our DFT code strained the relaxed crystal, in PBE+D3."], "in_general": "The cell is strained slightly along each independent direction, its atoms are relaxed, and the elastic constants are read from the stresses, in the ground state's own method and magnetic order. The moduli are Hill's means for a dense polycrystal at 0 K. They say how a perfect crystal gives at first, and nothing of when it yields or breaks. Our DFT code, VASP or ABINIT gives the forces and stresses, and our own scripts fit the constants to them. Outside our DFT code they also relax the atoms, and they correct VASP's stress for its cutoff."}, "notes": ["Our DFT code strained the relaxed crystal, in PBE+D3."], "caution": "Some of these results are doubtful; see the notes after them.", "values": {"bulk_modulus_in_GPa": 100, "shear_modulus_in_GPa": 32, "Young's_modulus_in_GPa": 87}, "structure": {"cell": {"a": 4.686, "c": 3.345}, "sites": [["Fe", "2a", 0, 0, 0], ["F", "4f", 0.2992, 0.2992, 0]], "relaxed_in": "PBE+D3", "starting_structure": "a measured one from the Crystallography Open Database"}, "notes_on_the_results": {"notes": ["Elastic constants in GPa (atoms relaxed under strains of about 1%, x along a and y in the plane of a and b): C₁₁ = 116, C₁₂ = 90.1, C₁₃ = 84.6, C₃₃ = 161, C₄₄ = 32.9, C₆₆ = 73.2.", "A polycrystal, by Hill's mean: bulk modulus 100 GPa, shear modulus 32.0 GPa, Young's modulus 86.7 GPa, Poisson's ratio 0.36."], "on_the_method": {"caveats": ["D3's coefficients change steeply with this crystal's size, which may have given it a false cell, energy, modulus or magnetic order."]}}, "run_times": {"this_calculation": ["Our DFT code, PBE+D3 relaxation in a fixed cell for the elastic constants, 5 runs (6 atoms, 4,500 k-points, spin-polarised): from 14 s (1 step) to 3.6 min (5 steps) on 16 vCPUs (AMD EPYC), summing to 7.8 min."]}}